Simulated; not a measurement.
{"film": "amorphous Si₄O₅N₂", "gas": "CO₂", "method": "Plane-wave PAW DFT in VASP 6.6.1, at Γ, in fixed periodic cells with one neutral molecule or atom of the gas. The learned potential PET-MAD-S 1.6, with D3, proposed the sites and paths, and chose the optimiser's steps. Any structure here was then relaxed on r²SCAN+rVV10's own forces, with a cutoff of 400 eV and VASP's standard PAW datasets for most non-metals. Those settings also gave the vibrations, and leave multiple bonds such as N₂'s about 1% too long. Energies are single points at those structures, with more accurate datasets and a cutoff of 600 eV, in r²SCAN+rVV10, rev-vdW-DF2, PBE0-D3(BJ) and r²SCAN. The last lacks long-range dispersion, and any of them may prefer another site or path than the first's. Spin is assumed to be absent. Energies have no zero-point or thermal term, unless they say so.", "cells": "The film is modelled by 6 periodic cells, with no surface, which were chosen from 32 for a low energy, a wide gap and few dangling bonds. First learned NEP potentials quenched them from the melt at a median of about 4 K/ps and a chosen density, with springs against gas molecules, and the learned PET-MAD-S 1.6 annealed those. r²SCAN, in an earlier build of our DFT code, then aged each by keeping whichever of over 100 local disturbances lowered it, and r²SCAN+rVV10 relaxed it to zero stress. This case tried 5 of them, with their atoms relaxed again in VASP.", "check_against_measurements": "This case has no verdict of its own. r²SCAN+rVV10's medians, with zero-point energy, were compared with measurements by marks that were set beforehand. Plain, melt-quenched amorphous SiO₂ passes, against silica glass. For He, Ne, H₂, O₂, Ar and N₂ the barriers to diffusion are off by 0.11 eV (14%) on average, and the permeabilities, at 200 to 1,000 °C, by a factor of 5. With Kr too, the permeabilities' activation energies are off by 0.16 eV (19%). Ar's barriers are too high, and O₂'s and N₂'s too low. SiO₂ of ordinary density that was built by bond switching is too open: its permeabilities are about 30 times too high, and their activation energies just miss their mark of 25%. A looser set of four barriers to diffusion, whose real films may differ from these cells, is off by 44%, and misses its mark of 35%. He's in amorphous ZrSiO₄ is within 1%, and water's is too low by under 10% in SiO₂ and by about a quarter in porous SiCOH, but H₂'s in hydrogenated carbon is six times too high. Against membranes that probably have pores or defects, with no mark, the activation energies of He and H₂ in SiC:H are six to eight times too high, and in the most methylated SiCOH, He's is about 20% too high and CO₂'s a third of the measured one. So a deposited film may pass a gas far more easily than these cells do.", "known_errors": "These are of the barrier to permeation in r²SCAN+rVV10, with percentages of the values' mean size. A case's cells scatter by 0.42 eV (37%) on average, as a standard deviation, so a median of five is itself rough. In cells of 22 films, nearly all of light elements, eight k-points or single points in a second code (our DFT code) each moved it by under 0.01 eV (under 1%) on average. Relaxing at the final settings moved it by 0.02 eV (1%), mostly through one cell that fell by a fifth. In the learned potential, eight copies of the cell with one molecule lowered it by 0.04 eV (3%) on average, and by up to 0.12 eV, in the 20 that converged. A harder search from another seed gave the same value, to 0.03 eV, in 24 of 28 cells, a lower one in two, a higher one in one, and no path in one. ", "film_alone": {"atoms_in_a_cell": {"N": 20, "O": 50, "Si": 40}, "density_g_per_cm3": 2.5, "median_gap_at_Γ_eV": {"r²SCAN+rVV10": 4.25, "rev-vdW-DF2": 3.69, "PBE0-D3(BJ)": 6.07, "r²SCAN": 4.33}}, "definitions": "A cell's path is the lowest that was found on which the gas can go on without end, in any one direction, through the periodic film. A window is a narrow place between two voids, and a top is a maximum of the energy along a path. The barrier to permeation is the highest top's energy minus the free gas's, and is negative where the whole path lies below that. The barrier to diffusion is that top's energy minus the cell's lowest site's, for a gas that has come to equilibrium among the sites. The gas has to stay whole, with no new covalent bond, though it may bind to a metal's ion, and H₂O, NH₃, HF and H₂ to any cation. Nothing here includes pinholes, cracks, grain boundaries, pores wider than a cell or transport after a reaction, any of which can carry far more in a real film. The potential searched the windows, dropping any hop in which the gas reacts, and it alone shows that a path joins up. DFT converged those of its tops that could be the highest, and their rivals, and then relaxed to both sides of the highest. A ring is a loop of the film's bonds at that top. The gas is followed in straight lines from the top to the minima on both sides, and may cross the smallest ring well before or after the top, which counts only if that ring is still whole. A larger ring is also named if one was found around the gas at the top. A top's lowest vibration is taken for the one along the path, and is left out. The gas's vibrations are harmonic, with the film held. One whose force constant is negative or under 0.05 eV/Å² is listed as soft, and is raised to that wherever it's used. The film's strain energy is that of its atoms as they stand, with the gas taken away, minus the relaxed film's. Two of the film's atoms count as bonded up to 0.33 Å beyond their covalent radii's sum, but not a metal to a metal, Si or Ge, nor two cations that only share an edge. A bond is listed as broken or made only if their distance also changes by more than 0.5 Å.", "cells_with_a_value": 5, "doubts": ["Some of these results are doubtful; see the notes after them."], "median_barrier_to_permeation_eV": {"r²SCAN+rVV10": 1.39, "rev-vdW-DF2": 1.54, "PBE0-D3(BJ)": 1.58, "r²SCAN": 1.81}, "methods_with_dispersion_agree_on_that": {"on_the_sign": true, "spread_eV": 0.19, "as_a_percent_of_r²SCAN+rVV10's": 14}, "median_barrier_to_diffusion_eV": {"r²SCAN+rVV10": 1.93, "rev-vdW-DF2": 1.96, "PBE0-D3(BJ)": 2.03, "r²SCAN": 1.99}, "r²SCAN+rVV10's_medians_with_the_gas's_zero-point_energy_eV": {"permeation": 1.44, "diffusion": 1.95}, "rough_permeability": {"about": "By transition-state theory at each cell's highest top alone: (kT/h) × (q_top/q_gas) × exp(−E/kT) × L²/(3V) ÷ RT. E is the barrier to permeation with no zero-point energy, L the path's repeat and V the cell's volume. q_top is the partition function of the gas's vibrations there, less the lowest, and q_gas the free ideal gas's in a unit volume, both from the bottoms of their wells. Every method takes r²SCAN+rVV10's vibrations. For a dilute gas, the flux through a film is this times the difference in pressure, divided by the thickness. It leaves out other paths and tops, tunnelling, the film's own motion and any change in the film on heating. It's therefore uncertain by a power of ten at best, and by many where the barrier is high, the film is cold or the cells differ.", "median_log10_of_mol_per_m_s_Pa": {"25 °C": {"r²SCAN+rVV10": -40.2, "rev-vdW-DF2": -42.7, "PBE0-D3(BJ)": -43.4, "r²SCAN": -47.2}, "200 °C": {"r²SCAN+rVV10": -31.2, "rev-vdW-DF2": -32.7, "PBE0-D3(BJ)": -33.2, "r²SCAN": -35.6}, "400 °C": {"r²SCAN+rVV10": -26.5, "rev-vdW-DF2": -27.6, "PBE0-D3(BJ)": -28.0, "r²SCAN": -29.6}, "900 °C": {"r²SCAN+rVV10": -21.7, "rev-vdW-DF2": -22.4, "PBE0-D3(BJ)": -22.5, "r²SCAN": -23.5}}, "r²SCAN+rVV10's_in_each_cell": {"25 °C": [-40.2, -59.8, -38.6, -63.5, -34.1], "200 °C": [-31.2, -43.8, -30.3, -46.1, -27.4], "400 °C": [-26.5, -35.6, -26.0, -37.3, -24.0], "900 °C": [-21.7, -27.2, -21.6, -28.2, -20.4]}}, "by_cell": {"cell 1": {"search": "The potential tried 71 windows and relaxed 14 hops among 16 sites, in 16,693 force calls. The path repeats after 19.6 Å. DFT was run at 1 of its 7 tops, and at 0 of rival paths.", "highest_top": {"energy_above_the_free_gas_eV": {"r²SCAN+rVV10": 1.39, "rev-vdW-DF2": 1.54, "PBE0-D3(BJ)": 1.58, "r²SCAN": 1.81}, "r²SCAN+rVV10": {"it_is": "a converged saddle", "zero-point_energy_above_the_free_gas's_eV": 0.05, "gas's_wavenumbers_per_cm": [160, 220, 220, 340, 610, 620, 1340, 2400], "gas's_bonds_Å": [1.167, 1.17], "nearest_contacts_Å": "C···O 2.43, C···O 2.49, O···O 2.54, O···O 2.59, C···O 2.68, O···Si 2.74", "gas's_Bader_charge": -0.06, "from_its_centre_to_the_untouched_film's_nearest_atom_Å": 1.97, "film's_largest_move_Å": "O 0.50", "film's_strain_energy_eV": 0.65, "film's_bonds_changed": "none", "gas's_atoms_from_its_centre_Å": "C 0.01 0.01 -0.01; O 0.05 -1.09 -0.43; O -0.06 1.08 0.44", "film's_atoms_within_4_Å_of_that_centre": "O 0.93 1.31 -1.85; O 1.65 -0.15 1.87; O -2.65 0.00 0.27; O -1.00 -0.22 2.47; Si 0.47 -0.91 2.65; Si -0.59 1.77 -2.16; O 2.84 0.00 -0.39; N -1.67 0.42 -2.36; Si -2.39 -0.69 1.74; Si 2.51 1.23 -1.43; O 0.41 -2.39 2.02; O -1.33 2.70 -1.05; Si -3.03 0.28 -1.29; Si 3.12 -0.04 1.22; N -2.21 -2.38 1.48; Si -0.74 -3.31 1.35; O -0.18 -3.91 -0.05; O -0.11 -1.15 -3.78"}}, "barrier_to_diffusion_eV": {"r²SCAN+rVV10": 1.93, "rev-vdW-DF2": 1.96, "PBE0-D3(BJ)": 2.03, "r²SCAN": 1.99}, "the_step_across_that_top_in_r²SCAN+rVV10": {"gas's_move_Å": 5.5, "film's_largest_move_Å": 0.2, "smallest_ring_found_that_the_gas_passes_through": "Si₆NO₅", "top_above_the_minima_on_its_two_sides,_at_the_relaxations'_settings_eV": [1.62, 1.59]}}, "cell 2": {"search": "The potential tried 73 windows and relaxed 42 hops among 24 sites, in 34,405 force calls. The path repeats after 10.8 Å. DFT was run at 1 of its 4 tops, and at 1 of rival paths.", "highest_top": {"energy_above_the_free_gas_eV": {"r²SCAN+rVV10": 2.51, "rev-vdW-DF2": 2.66, "PBE0-D3(BJ)": 2.64, "r²SCAN": 2.94}, "r²SCAN+rVV10": {"it_is": "a converged saddle", "zero-point_energy_above_the_free_gas's_eV": 0.06, "gas's_wavenumbers_per_cm": [160, 250, 340, 350, 530, 610, 1350, 2420], "gas's_bonds_Å": [1.16, 1.173], "nearest_contacts_Å": "O···O 2.42, C···O 2.46, O···O 2.47, C···N 2.47, O···O 2.48, O···O 2.50", "gas's_Bader_charge": -0.07, "from_its_centre_to_the_untouched_film's_nearest_atom_Å": 2.2, "film's_largest_move_Å": "O 0.62", "film's_strain_energy_eV": 1.12, "film's_bonds_changed": "none", "gas's_atoms_from_its_centre_Å": "C -0.01 0.00 -0.01; O -0.30 -0.84 0.75; O 0.31 0.84 -0.74", "film's_atoms_within_4_Å_of_that_centre": "O -2.37 0.50 0.45; N 0.55 -1.47 -1.91; O -0.56 2.41 0.89; O 2.66 0.49 -0.04; Si 1.32 -2.32 -0.58; O 2.01 -1.71 0.81; Si -1.92 2.04 0.09; O -1.73 2.06 -1.53; Si 2.75 -0.37 1.37; N -2.22 -0.72 -2.30; Si -1.72 0.94 -2.71; Si -1.04 -1.96 -2.55; O -0.25 -0.15 3.37; Si -3.10 -0.85 1.05; O 0.26 -3.45 -0.14; Si 0.71 -0.62 -3.49; N -0.20 0.88 -3.52; N 2.34 0.57 2.79; O -2.71 -2.44 0.75; Si 0.89 0.99 3.65; O -2.82 -0.75 2.63; Si -0.09 3.41 2.07"}}, "barrier_to_diffusion_eV": {"r²SCAN+rVV10": 2.97, "rev-vdW-DF2": 2.93, "PBE0-D3(BJ)": 2.98, "r²SCAN": 3.02}, "the_step_across_that_top_in_r²SCAN+rVV10": {"gas's_move_Å": 7.3, "film's_largest_move_Å": 0.2, "smallest_ring_found_that_the_gas_passes_through": "Si₇N₃O₄", "top_above_the_minima_on_its_two_sides,_at_the_relaxations'_settings_eV": [2.96, 1.81]}}, "cell 3": {"search": "The potential tried 71 windows and relaxed 19 hops among 22 sites, in 17,149 force calls. The path repeats after 15.9 Å. DFT was run at 3 of its 6 tops, and at 0 of rival paths.", "highest_top": {"energy_above_the_free_gas_eV": {"r²SCAN+rVV10": 1.28, "rev-vdW-DF2": 1.48, "PBE0-D3(BJ)": 1.42, "r²SCAN": 1.71}, "r²SCAN+rVV10": {"it_is": "a converged saddle", "zero-point_energy_above_the_free_gas's_eV": 0.05, "gas's_wavenumbers_per_cm": [200, 250, 270, 300, 570, 600, 1340, 2400], "gas's_bonds_Å": [1.166, 1.17], "nearest_contacts_Å": "C···O 2.40, O···O 2.60, O···O 2.62, O···N 2.66, C···N 2.66, C···N 2.67", "gas's_Bader_charge": -0.08, "from_its_centre_to_the_untouched_film's_nearest_atom_Å": 1.77, "film's_largest_move_Å": "O 0.64", "film's_strain_energy_eV": 0.61, "film's_bonds_changed": "none", "gas's_atoms_from_its_centre_Å": "C -0.01 0.00 0.01; O 0.31 -0.90 0.68; O -0.31 0.90 -0.68", "film's_atoms_within_4_Å_of_that_centre": "O 2.18 -0.02 -0.98; N -2.27 -1.39 -0.02; N 0.00 -1.82 -1.95; Si 1.68 -1.39 -1.65; O 2.00 1.93 0.79; N 0.39 1.16 2.77; O -2.72 1.38 0.17; Si -1.45 -2.41 -1.21; O -1.45 -0.76 2.61; Si 2.78 1.38 -0.50; Si 0.88 2.48 1.84; Si -3.19 -0.02 -0.53; Si -2.26 -1.74 1.67; N -0.53 3.09 1.05; N 2.55 -0.84 2.11; Si -2.16 2.48 1.24; Si -1.15 0.66 3.26; O 2.41 -2.52 -0.77; Si 1.59 0.08 3.29; N -2.99 -0.02 -2.25; O -2.19 1.75 2.67; O 2.49 2.46 -1.68; Si 0.36 -1.40 -3.66; O 1.93 -1.12 -3.25"}}, "barrier_to_diffusion_eV": {"r²SCAN+rVV10": 1.8, "rev-vdW-DF2": 1.89, "PBE0-D3(BJ)": 1.86, "r²SCAN": 1.86}, "the_step_across_that_top_in_r²SCAN+rVV10": {"gas's_move_Å": 2.1, "film's_largest_move_Å": 0.2, "smallest_ring_found_that_the_gas_passes_through": "Si₆N₃O₃", "top_above_the_minima_on_its_two_sides,_at_the_relaxations'_settings_eV": [0.35, 0.18]}}, "cell 4": {"search": "The potential tried 72 windows and relaxed 42 hops among 23 sites, in 32,875 force calls. The path repeats after 11.6 Å. DFT was run at 1 of its 8 tops, and at 1 of rival paths.", "highest_top": {"energy_above_the_free_gas_eV": {"r²SCAN+rVV10": 2.72, "rev-vdW-DF2": 3.03, "PBE0-D3(BJ)": 2.79, "r²SCAN": 3.13}, "r²SCAN+rVV10": {"it_is": "a converged saddle", "zero-point_energy_above_the_free_gas's_eV": 0.06, "gas's_wavenumbers_per_cm": [180, 300, 310, 360, 560, 630, 1350, 2400], "gas's_bonds_Å": [1.166, 1.168], "nearest_contacts_Å": "C···O 2.29, O···O 2.33, O···Si 2.36, O···O 2.41, O···O 2.45, O···Si 2.59", "gas's_Bader_charge": -0.05, "from_its_centre_to_the_untouched_film's_nearest_atom_Å": 1.93, "film's_largest_move_Å": "O 0.57", "film's_strain_energy_eV": 1.19, "film's_bonds_changed": "none", "gas's_atoms_from_its_centre_Å": "C 0.00 -0.03 0.03; O -1.16 0.04 -0.09; O 1.16 -0.02 0.07", "film's_atoms_within_4_Å_of_that_centre": "O 0.30 1.92 1.19; O 1.28 -0.18 -2.33; O -1.20 -2.40 0.08; Si -0.79 2.59 0.17; N -0.21 2.27 -1.51; O 1.43 -2.23 0.73; Si 0.12 0.96 -2.60; N 0.42 -0.42 2.81; Si 1.81 -1.25 1.98; Si 0.25 1.32 2.73; O -1.31 0.20 -2.82; Si 0.23 -3.19 0.23; O -2.25 2.24 0.88; O 3.16 -0.36 1.80; O -2.87 -1.79 -1.88; Si -2.52 -2.86 -0.76; Si 2.41 -1.21 -2.86"}}, "barrier_to_diffusion_eV": {"r²SCAN+rVV10": 3.12, "rev-vdW-DF2": 3.25, "PBE0-D3(BJ)": 3.05, "r²SCAN": 3.11}, "the_step_across_that_top_in_r²SCAN+rVV10": {"gas's_move_Å": 3.4, "film's_largest_move_Å": 0.6, "smallest_ring_found_that_the_gas_passes_through": "Si₈N₄O₄", "top_above_the_minima_on_its_two_sides,_at_the_relaxations'_settings_eV": [2.08, 0.69]}}, "cell 5": {"search": "The potential tried 72 windows and relaxed 36 hops among 22 sites, in 24,441 force calls. The path repeats after 11.4 Å. DFT was run at 1 of its 11 tops, and at 2 of rival paths.", "highest_top": {"energy_above_the_free_gas_eV": {"r²SCAN+rVV10": 1.01, "rev-vdW-DF2": 1.2, "PBE0-D3(BJ)": 1.11, "r²SCAN": 1.4}, "r²SCAN+rVV10": {"it_is": "a converged saddle", "zero-point_energy_above_the_free_gas's_eV": 0.05, "gas's_wavenumbers_per_cm": [160, 170, 220, 300, 600, 630, 1350, 2420], "gas's_bonds_Å": [1.163, 1.172], "nearest_contacts_Å": "C···O 2.39, C···O 2.52, O···N 2.57, O···O 2.67, O···O 2.67, O···O 2.69", "gas's_Bader_charge": -0.06, "from_its_centre_to_the_untouched_film's_nearest_atom_Å": 1.88, "film's_largest_move_Å": "O 0.53", "film's_strain_energy_eV": 0.51, "film's_bonds_changed": "none", "gas's_atoms_from_its_centre_Å": "C -0.01 0.00 0.00; O -0.52 -0.74 0.74; O 0.52 0.73 -0.74", "film's_atoms_within_4_Å_of_that_centre": "O -1.83 -0.75 -1.35; O 1.98 -1.55 0.08; O 0.61 -1.83 -2.10; O 1.33 2.15 1.38; N -0.27 0.50 2.98; Si -0.98 -1.76 -2.36; Si -2.01 0.49 -2.42; Si 2.10 -1.89 -1.52; Si 2.95 -0.90 1.18; Si 0.16 2.11 2.56; O -1.15 1.88 -2.51; O -2.89 2.01 0.47; O 0.28 -2.15 2.86; Si 0.81 -0.75 3.48; N 2.34 -0.50 2.78; N 3.61 0.62 0.61; O -1.30 2.77 2.27; Si 2.96 2.07 1.33; O 3.02 -0.83 -2.34; N -1.29 -0.63 -3.66; Si -1.81 0.02 3.55"}}, "barrier_to_diffusion_eV": {"r²SCAN+rVV10": 1.37, "rev-vdW-DF2": 1.38, "PBE0-D3(BJ)": 1.34, "r²SCAN": 1.36}, "the_step_across_that_top_in_r²SCAN+rVV10": {"gas's_move_Å": 4.2, "film's_largest_move_Å": 0.6, "smallest_ring_found_that_the_gas_passes_through": "Si₈N₃O₅", "top_above_the_minima_on_its_two_sides,_at_the_relaxations'_settings_eV": [1.16, 0.32]}}}, "notes_on_the_results": {"doubts": ["The gas broke up or bonded to the film in 31 of the learned potential's 1040 relaxations to a site, and in r²SCAN+rVV10's runs at 1 of 27 sites and tops. Those runs are left out. Many starts force it into tight places, so that share isn't a likelihood. Such a reaction could hold it more tightly, or carry it through in another form. A path also has to go round any hop in which it reacts, which can make the barrier far higher."]}, "run_times": ["r²SCAN+rVV10 relaxation and vibrations of the free gas, in VASP (3 atoms): 608 s on 16 vCPUs (Intel Xeon).", "single points in r²SCAN+rVV10, then rev-vdW-DF2, then r²SCAN, then PBE0-D3(BJ), in VASP, 16 runs (3 to 113 atoms): 222 to 1,789 s each on 16 vCPUs (AMD EPYC, Intel Xeon).", "r²SCAN+rVV10 relaxation of the film alone, in VASP, 10 runs (110 atoms): 214 to 505 s each on 16 vCPUs (AMD EPYC, Intel Xeon).", "the search for sites and paths with the learned potential PET-MAD-S 1.6, 5 runs (113 atoms): 1,668 to 5,095 s each on 16 vCPUs (Intel Xeon).", "r²SCAN+rVV10 relaxation of the gas at a site, in VASP, 16 runs (113 atoms): 187 to 519 s each on 16 vCPUs (AMD EPYC, Intel Xeon).", "r²SCAN+rVV10 search for the saddle at a top, in VASP, 11 runs (113 atoms): 393 to 701 s each on 16 vCPUs (AMD EPYC, Intel Xeon).", "r²SCAN+rVV10 relaxations from both sides of the highest top, in VASP, 5 runs (113 atoms): 681 to 2,910 s each on 16 vCPUs (Intel Xeon).", "single points in r²SCAN+rVV10, in VASP, 10 runs (110 atoms): 196 to 336 s each on 16 vCPUs (AMD EPYC, Intel Xeon).", "r²SCAN+rVV10 vibrations of the gas in the held film, in VASP, 10 runs (113 atoms): 931 to 7,777 s each on 16 vCPUs (AMD EPYC, Intel Xeon)."]}